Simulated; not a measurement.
{"formula": "Co3Sn7", "space_group": "Im-3m", "property": "Bader charges", "method": {"name": "r²SCAN, with Bader's analysis of the density", "program": "our DFT code", "known_error": "In our tests on over 100 crystals, our DFT code's and VASP's mean charges of an element differed by 0.01 e in the median, and by about 0.3 e at most, in perchlorates, where our DFT code's match a calculation with all the electrons."}, "notes": ["A Bader charge is not an oxidation state: in a salt it's usually smaller, and in an alloy it also counts how the atoms share the space.", "Our own script averages the atoms' charges, and gives any maximum of the density on a bond between two like atoms of a non-metal or metalloid to those atoms.", "Electrons between the atoms, as in an electride, count as an atom's unless the density has a maximum there.", "The values leave out spin–orbit coupling.", "The remaining notes are on the crystal's structure and ground state.", "r²SCAN puts the magnetic metals Cr, Fe and Co too low in energy beside many of their compounds, so one that has been made can seem unstable, most of all where that element is among its competing phases. r²SCAN puts grey tin, the reference for Sn, about 0.1 eV per atom too far below white tin, the metal (against the real difference in Mehl et al., arXiv:2010.07168). So a metal's formation energy can be about 0.1 eV too high for each Sn atom, as our fit to measured intermetallics also finds, with a wide scatter. That changes its energy above the hull only where elemental Sn is a competing phase."], "values": {"mean_charges_e": {"Co": -0.49, "Sn": 0.21}, "mean_basin_volumes_Å3": {"Co": 14.5, "Sn": 21.3}}, "structure": {"cell": {"a": 9.167}, "sites": [["Co", "12e", 0.3466, 0, 0], ["Sn", "12d", 0.25, 0, 0.5], ["Sn", "16f", 0.1627, 0.1627, 0.1627]], "relaxed_in": "r²SCAN", "starting_structure": "a calculated one from the Alexandria database"}, "ground_state": {"method": "r²SCAN", "program": "our DFT code", "energy_above_hull_meV_per_atom": 123, "magnetic_order": "none"}, "run_times": {"this_property": ["Our DFT code, r²SCAN single point with Bader charges (20 atoms, 7×7×7 k-mesh): 48 s on 4 vCPUs (AMD EPYC)."]}}